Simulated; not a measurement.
{"reaction": "GeH3(NH2) → GeH2 + NH3", "what": "Reductive elimination of H–NH2 from aminogermane, in the gas", "ligands": {"NH2": "amido"}, "about": "Each species is calculated as one uncharged molecule in vacuum, in its lowest form found, whatever its form in a real solid, liquid or vapour. Molecules are chosen to fill series, and some have never been made.", "series": ["Reductive elimination of H–NH2 from MH3(NH2), in the gas", "Reductive elimination of H–X from GeH3X, in the gas"], "method": {"program": "The DFT code, in Gaussian basis sets, with all electrons and scalar relativity (X2C).", "structures": "Shapes, conformers and spins were searched with the learned potential OrbMol-v2. The lowest few of each spin were then relaxed in PBE0-D3(BJ), which also gave the harmonic vibrations. That used x2c-TZVPPall on C and H, and the energies' basis on other atoms.", "energies": "Single points on those structures, each with a search for lower electronic states, in x2c-TZVPPall (quadruple zeta from K on) with added diffuse functions, and with no counterpoise correction. Open shells are unrestricted, and so is a singlet where that lowers it. Each species has the spin that is lowest in ωB97M-V, which is the main method. ωB97M(2) is a double hybrid.", "CCSD(T)": "On restricted Hartree–Fock orbitals, in x2c-TZVPPall, plus MP2's change on going to x2c-QZVPPall with added diffuse functions. Hf to Hg instead have cc-pwCVTZ-PP and cc-pwCVQZ-PP, with core potentials. The valence is correlated, with any shells just under it, and the rest is frozen. It isn't extrapolated to a complete basis.", "thermal_terms": "An ideal gas at 1 bar, of rigid rotors with PBE0-D3(BJ)'s unscaled harmonic vibrations. The entropy of modes under about 100 cm⁻¹ is damped by Grimme's formula. Only one conformer counts, so entropies and free energies of floppy molecules are rough. All the methods share these terms, and the spin–orbit shift.", "charges_and_bond_orders": "Intrinsic charges and spin populations come from the DFT code's own form of intrinsic atomic orbitals, and bond orders are Wiberg–Mayer indices in similar orbitals.", "spin_orbit_coupling": "Only degenerate radicals' first-order lowering is counted, from their PBE0 orbitals, or for a free atom from the DFT code's built-in PBE atom."}, "check_against_measurements": "This reaction counts as unchecked, as the check had too few cases like it. On 16 measured enthalpies of reductive elimination (of H2, CH4, SiH4 or a halogen, mostly from groups 13 and 14), ωB97M-V is off by a mean of 11 kJ/mol (3.7%), and passes the marks that were set beforehand.", "check_of_the_search": "Of 139 random reactions that were searched again, with 2.5 times the effort and other random starts, 0 of 263 species and 2 of 32 saddles came out over 4 kJ/mol lower. The largest fall in a barrier was 41 kJ/mol (13%). The reaction enthalpies moved by a mean of 0.1 kJ/mol (0.04%). That leaves out 1 whose repeat hadn't ended.", "products_less_reactants": {"enthalpy_at_298_K_kJ_per_mol": {"ωB97M-V": 136.5, "PBE0-D3(BJ)": 148.9, "r²SCAN-D4": 157.7, "ωB97M(2)": 148.5, "CCSD(T)": 143.4}, "agreement": "The 5 values agree on its sign. They span 21 kJ/mol, or 16% of ωB97M-V's.", "its_parts_kJ_per_mol": {"ωB97M-V electronic energy": 139.4, "spin–orbit shift": 0.0, "PBE0-D3(BJ) zero-point energy": -9.3, "heating to 298 K": 6.3}, "PBE0-D3(BJ)_entropy_at_298_K_J_per_mol_K": 137, "ωB97M-V_Gibbs_energy_at_1_bar_kJ_per_mol": {"298 K": 96, "500 K": 68, "700 K": 41}, "D3(BJ)_dispersion's_part_of_PBE0's_value_kJ_per_mol": 4.2}, "barrier": {"path": "One step, in the reactant's spin, in which a hydrogen moves from the centre to the ligand, which leaves. No other mechanism was searched, and one may be faster.", "search": "It's the lowest found in 16 tries with the learned potential OrbMol-v2, refined in PBE0-D3(BJ). It was followed downhill to both sides in PBE0-D3(BJ) too.", "check_against_measurements": "This reaction counts as unchecked, as the check had too few cases like it. A check on 9 measured activation energies (of β-hydride elimination from alkyls of B, Al and Ga, and of the decay of SiH4, Si2H6 and GeH4) missed its marks, as only 5 gave a saddle in PBE0. With ωB97M-V added for such saddles, 9 of the same cases give one, and ωB97M-V is off by a mean of 10 kJ/mol (6.3%), and most on Si2H6, whose saddle lies under its products. Its changes between like molecules are 83% off, and too few are clear for a verdict.", "from_the_separate_reactants_to_the_saddle_without_tunnelling": {"enthalpy_at_298_K_kJ_per_mol": {"ωB97M-V": 238.3, "PBE0-D3(BJ)": 226.8, "r²SCAN-D4": 220.1, "ωB97M(2)": 244.9, "CCSD(T)": 240.4}, "agreement": "The 5 values agree on its sign. They span 25 kJ/mol, or 10% of ωB97M-V's.", "its_parts_kJ_per_mol": {"ωB97M-V electronic energy": 248.0, "spin–orbit shift": 0.0, "PBE0-D3(BJ) zero-point energy": -10.0, "heating to 298 K": 0.3}, "PBE0-D3(BJ)_entropy_at_298_K_J_per_mol_K": 3, "ωB97M-V_Gibbs_energy_at_1_bar_kJ_per_mol": {"298 K": 237, "500 K": 237, "700 K": 237}, "D3(BJ)_dispersion's_part_of_PBE0's_value_kJ_per_mol": -0.1}, "saddle_in_PBE0-D3(BJ)": {"imaginary_wavenumber_cm⁻¹": 1557, "breaking": [{"bond": "Ge–H", "length_Å": 1.618, "order": 0.68}, {"bond": "Ge–N", "length_Å": 2.01, "order": 0.85}], "forming": [{"bond": "N–H", "length_Å": 1.467, "order": 0.28}], "moving_hydrogen's_intrinsic_charge_e": 0.17, "centre's_intrinsic_charge_e": 0.28, "atoms_Å": "Ge 0.000 0.000 0.000; H -0.149 -1.256 -0.887; H -1.230 0.879 -0.297; H 1.311 0.716 0.622; N 1.495 1.091 -0.784; H 1.327 1.972 -1.253; H 2.252 0.580 -1.215"}}, "rates": {"method": "Transition-state theory for this one path, with no tunnelling or recrossing. It's capped where the step or its reverse would outrun the collisions of hard spheres 5 Å across. It's the forward rate alone, in the high-pressure limit, so a small molecule at a reactor's pressure can be far slower, and a surface far faster. The rates aren't checked against measurements, and an error of 10 kJ/mol changes one 8-fold at 300 °C. The methods share their entropies, whose error can be tenfold too, and isn't in the spread.", "200 °C": {"log10_of_the_rate_per_s": {"ωB97M-V": -13.2, "PBE0-D3(BJ)": -11.9, "r²SCAN-D4": -11.2, "ωB97M(2)": -13.9, "CCSD(T)": -13.4}, "spread_across_methods_in_powers_of_ten": 2.7, "in_ωB97M-V": {"set_by": "the saddle", "ΔH_kJ_per_mol": 238, "log10_of_the_prefactor_of_exp(−ΔH/RT)_per_s": 13.1}}, "300 °C": {"log10_of_the_rate_per_s": {"ωB97M-V": -8.5, "PBE0-D3(BJ)": -7.4, "r²SCAN-D4": -6.8, "ωB97M(2)": -9.1, "CCSD(T)": -8.7}, "spread_across_methods_in_powers_of_ten": 2.3, "in_ωB97M-V": {"set_by": "the saddle", "ΔH_kJ_per_mol": 238, "log10_of_the_prefactor_of_exp(−ΔH/RT)_per_s": 13.2}}, "400 °C": {"log10_of_the_rate_per_s": {"ωB97M-V": -5.2, "PBE0-D3(BJ)": -4.3, "r²SCAN-D4": -3.8, "ωB97M(2)": -5.7, "CCSD(T)": -5.4}, "spread_across_methods_in_powers_of_ten": 1.9, "in_ωB97M-V": {"set_by": "the saddle", "ΔH_kJ_per_mol": 237, "log10_of_the_prefactor_of_exp(−ΔH/RT)_per_s": 13.2}}}, "species": [{"species": "GeH3(NH2)", "name": "aminogermane", "formula": "H5GeN", "spin": "singlet", "starts_relaxed": {"by the learned potential": 24, "by DFT, until clearly higher": 3}, "in_PBE0-D3(BJ)": {"bonds_to_the_centre": [{"ligand": "H", "count": 1, "distances_Å": {"Ge–H": 1.538}, "bond_order": 0.91, "relaxed_force_constant_N_per_m": 255, "ligand's_intrinsic_charge_e": -0.13}, {"ligand": "H", "count": 2, "distances_Å": {"Ge–H": 1.526}, "bond_order": 0.96, "relaxed_force_constant_N_per_m": 272, "ligand's_intrinsic_charge_e": -0.1}, {"ligand": "NH2", "count": 1, "distances_Å": {"Ge–N": 1.839}, "bond_order": 0.92, "relaxed_force_constant_N_per_m": 316, "ligand's_intrinsic_charge_e": -0.33}], "angles_degrees": {"H–Ge–H": [109, 111], "H–Ge–N": [107, 114]}, "centre's_charge_e": {"intrinsic": 0.65, "Bader": 1.6}, "dipole_moment_D": 1.08, "highest_filled_level_eV": -7.36, "orbital_gap_eV": 6.99, "zero_point_energy_kJ_per_mol": 128.3, "entropy_at_298_K_J_per_mol_K": 275, "strongest_harmonic_infrared_bands_[cm⁻¹,km/mol]": [[642, 102], [862, 77], [888, 120], [2097, 167], [2164, 211]], "atoms_Å": "Ge 0.000 0.000 0.000; H -0.265 -1.321 -0.742; H -1.312 0.769 0.130; H 0.593 -0.310 1.372; N 1.188 1.117 -0.851; H 0.873 1.419 -1.762; H 2.109 0.715 -0.960"}}, {"species": "GeH2", "name": "germylene", "formula": "H2Ge", "spin": "singlet", "spins_tried": ["singlet", "triplet"], "starts_relaxed": {"by the learned potential": 18, "by DFT, until clearly higher": 6}, "in_PBE0-D3(BJ)": {"bonds_to_the_centre": [{"ligand": "H", "count": 2, "distances_Å": {"Ge–H": 1.589}, "bond_order": 0.99, "relaxed_force_constant_N_per_m": 214, "ligand's_intrinsic_charge_e": -0.1}], "angles_degrees": {"H–Ge–H": [91]}, "centre's_charge_e": {"intrinsic": 0.2, "Bader": 0.81}, "dipole_moment_D": 0.24, "highest_filled_level_eV": -6.96, "orbital_gap_eV": 3.93, "zero_point_energy_kJ_per_mol": 28.4, "entropy_at_298_K_J_per_mol_K": 220, "strongest_harmonic_infrared_bands_[cm⁻¹,km/mol]": [[932, 56], [1906, 318], [1917, 357]], "atoms_Å": "Ge 0.000 0.000 0.000; H 1.074 0.072 -1.170; H 0.936 -0.985 0.825"}}, {"species": "NH3", "name": "ammonia", "formula": "H3N", "smiles": "N", "spin": "singlet"}], "run_times": ["search over shapes, conformers and spins, with the learned potential OrbMol-v2, 3 runs (3 to 7 atoms): 11 to 27 s each on 4 vCPUs (AMD EPYC).", "PBE0-D3(BJ) relaxations and vibrations, in the DFT code, 3 runs (3 to 7 atoms): 7 to 69 s each on 4 vCPUs (AMD EPYC).", "single points in four functionals, with PBE0's charges and bond orders, in the DFT code, 4 runs (3 to 7 atoms): 13 to 65 s each on 4 vCPUs (AMD EPYC).", "CCSD(T) in a triple-zeta basis, and MP2 in a quadruple-zeta one, in the DFT code, 2 runs (7 atoms): 5 to 14 s each on 8 vCPUs (AMD EPYC).", "CCSD(T) in a triple-zeta basis, and MP2 in a quadruple-zeta one, in the DFT code, 2 runs (3 to 4 atoms): 3 to 5 s each on 4 vCPUs (AMD EPYC).", "search for the saddle point, with the learned potential OrbMol-v2 (7 atoms): 79 s on 4 vCPUs (AMD EPYC).", "PBE0-D3(BJ) saddle search and vibrations, in the DFT code (7 atoms): 106 s on 4 vCPUs (AMD EPYC)."]}